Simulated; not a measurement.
{"formula": "MgZrTeO6", "space_group": "P-31c", "property": "relaxed structure and formation energy", "method": {"name": "r²SCAN", "program": "dft", "known_error": "On oxides and halides in our tests, it missed measured formation enthalpies by 0.07 eV per atom and volumes by 1% on average. Its competing phases and elements may have used any of our builds. Put on one zero, their energies agreed within 0.13 meV per atom in nine of ten, but about one magnetic run in fifty ended in another state."}, "notes": ["A learned potential took the relaxation's first steps, and DFT finished it. No distortion of lower symmetry was looked for, except any that an order of spins or orbitals brings, so the crystal may be unstable against one.", "The values with spin–orbit coupling rest on a further run, with no atom moved. All the others leave it out.", "The hull is built from a list of measured and predicted phases of these elements, in the same method. Most of those were relaxed by a learned potential and then loosely by DFT, which in a few left the potential's cell as it was.", "In our tests the cohesive energies of 22 transition metals missed by 0.4 eV per atom on average, and a compound carries its elements' errors in proportion.", "Our list of phases has no other structure of this formula, so none was compared.", "The gap in r²SCAN is typically 20 to 30% too narrow, by our tests."], "values": {"formation_energy_eV_per_atom": -2.315, "energy_above_hull_meV_per_atom": 115, "cohesive_energy_eV_per_atom": 5.28, "band_gap_eV": 3.63, "gap_is_direct": false, "least_direct_gap_eV": 3.65, "density_g_per_cm3": 5.22, "volume_Å3_per_atom": 11.99, "magnetic_order": "none", "formation_energy_with_spin_orbit_eV_per_atom": -2.307, "band_gap_with_spin_orbit_eV": 3.64, "least_direct_gap_with_spin_orbit_eV": 3.66, "dimensions_of_bonding": 3, "is_polar": false, "nearest_neighbours_Å": {"Te–O": 1.93, "Zr–O": 2.1, "Mg–O": 2.19}, "neighbours": {"Mg": "6 O at 2.19 Å [MgO₆ octahedron, angles 86 to 94°]", "Zr": "6 O at 2.10 Å [ZrO₆ octahedron, angles 78 to 97°]", "Te": "6 O at 1.93 Å [TeO₆ octahedron, angles 86 to 93°]", "O": "1 Te at 1.93 Å, 1 Zr at 2.10 Å and 1 Mg at 2.19 Å"}, "shortest_distances_of_other_pairs_Å": {"Mg–Zr": 3.78}, "lowest_mixture_of_other_formulas": [{"formula": "MgTeO4", "space_group": "P2/c", "share_of_atoms": 0.667, "formation_energy_eV_per_atom": -1.775, "structure_is_from": "the Materials Project"}, {"formula": "ZrO2", "space_group": "P2_1/c", "share_of_atoms": 0.333, "formation_energy_eV_per_atom": -3.742, "structure_is_from": "the Materials Project"}], "energy_above_that_mixture_meV_per_atom": 115}, "structure": {"cell": {"a": 5.279, "c": 8.945}, "sites": [["Mg", "2b", 0, 0, 0], ["Zr", "2c", "1/3", "2/3", 0.25], ["Te", "2d", "2/3", "1/3", 0.25], ["O", "12i", 0.0252, 0.3624, 0.6321]], "relaxed_in": "r²SCAN", "before_relaxation": {"source": "a calculated one from the Alexandria database", "space_group": "P-31c", "cell": {"a": 5.344, "c": 9.083}, "sites": [["Mg", "2b", 0, 0, 0], ["Zr", "2c", "1/3", "2/3", 0.25], ["Te", "2d", "2/3", "1/3", 0.25], ["O", "12i", 0.0246, 0.3623, 0.6321]]}}, "notes_on_the_results": {"notes": ["Through its 6 O, Mg shares corners with 6 Zr and 6 Te. Through its 6 O, Zr shares edges with 3 Te, and corners with 6 Mg. Through its 6 O, Te shares edges with 3 Zr, and corners with 6 Mg.", "The formation energy is relative to hcp Mg, ω-Zr (lower in r²SCAN than its usual form), trigonal Te and O₂ molecules.", "No moments survive from a start with parallel spins.", "The band gap is indirect, from a point near k = (0.5, −0.25, 0.34) to Γ. The least direct gap lies at Γ. Here k is in the reciprocal axes of the conventional cell."]}, "run_times": {"relaxation_and_ground_state": ["The learned potential PET-MAD, first guess at the structure, which DFT may not use (18 atoms): 10 s on 4 vCPUs (AMD EPYC).", "r²SCAN single point, 3 runs (18 atoms): from 9 s (48 k-points) to 14 s (245 k-points) on 4 vCPUs (AMD EPYC), summing to 36 s.", "r²SCAN relaxation (18 atoms, 48 k-points, 4 steps): 12 s on 4 vCPUs (AMD EPYC).", "r²SCAN single point with band energies, 2 runs (18 atoms, 48 k-points): 14 s (bands at 27 k-points) and 25 s (bands at 52 k-points) on 4 vCPUs (AMD EPYC).", "r²SCAN+SOC single point with band energies (18 atoms, 48 k-points, bands at 10 k-points): 9 s on 16 vCPUs (AMD EPYC).", "Together these used 8.9 vCPU-minutes."]}}